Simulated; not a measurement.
{"material": "amorphous SiO₂/largely crystalline HfO₂ with an oxide layer of 50% Ca and 50% Po", "family": "dipole layers between amorphous silica and largely crystalline hafnia", "design": {"dopant": "Ca", "codopant": "Po", "share": 50}, "added_cations_1e14_per_cm2": {"Ca": 3.63, "Po": 3.63}, "method": "Learned potentials made this structure. NEP89 quenched the two films, and PET-MAD relaxed them, and then, with every mass set to 25 u, melted the middle of the stack at 5000 K, held it at 3200 K for 4.5 ps, cooled it to 1400 K in 9 ps and then to 100 K, and relaxed it. r²SCAN at 500 eV (PAW, Γ point, dipole correction) then relaxed it for up to 12 steps, towards 0.12 eV/Å. Atoms tagged 0 stayed where the potentials put them, and those tagged 2 moved as one body. The undoped stacks' and crystalline oxides' values were calculated beforehand in the DFT code, with the same PAW files. A threshold shift is the vacuum step of a blank, which is the same stack with a layer of HfO₂, less this stack's.", "check_against_measurements": "This method missed its check: for six elements, differences between mean shifts were 0.32 V off, where 0.25 was allowed and predicting no change gives 0.44. That supports a large change's direction, and not its size. The other quantities are unchecked. No measured shift was compared for Ca. No measured shift was compared for Po.", "limits": "There is no silicon channel, gate metal or fixed charge, and the layer was put at the interface by hand. The potentials have no explicit long-range electrostatics. PET-MAD's energies favour large dipoles more than r²SCAN's do, so it probably exaggerates differences between layers. The slab's free faces can set its gap. The melt's height is fixed by an assumed volume for each oxide, which the added thickness mostly repeats.", "note": "This is one small glass. Its step scatters from glass to glass by 0.6 to 1.2 V, depending on the layer, so only the mean of many is a prediction. A state's shares are as the DFT code divides it among the atoms, and another division would give other shares.", "zero_of_the_shifts": "The blank only adds HfO₂ to HfO₂, which should shift nothing, yet its vacuum step lies 0.26 ± 0.05 V from that of the stack with no layer, for an unknown cause. So the zero of these shifts is unsure by about that much, and those from the blank were mostly more negative than the measured ones.", "threshold_shift_of_all_cells_V": {"mean": -0.968, "standard_error": 0.074, "cells": 127, "mean_from_the_stack_with_no_layer": -0.707}, "r2SCAN": {"vacuum_step_hafnia_less_silica_eV": -0.26, "slab_gap_eV": 2.921, "highest_filled_state_shares": {"O": 0.96, "Si": 0.0, "Hf": 0.04, "Ca": 0.0, "Po": 0.0}, "lowest_empty_state_shares": {"O": 0.47, "Si": 0.04, "Hf": 0.01, "Ca": 0.03, "Po": 0.46}, "threshold_shift_V": -1.264, "largest_force_left_eV_per_angstrom": 0.051, "dopants": {"Ca": {"effective_coordination_number": 5.19, "oxygen_bond_angstrom": 2.363, "share_of_its_oxygens_on_Si": 0.53, "share_of_its_oxygens_on_Hf": 0.53}, "Po": {"effective_coordination_number": 3.24, "oxygen_bond_angstrom": 2.046, "share_of_its_oxygens_on_Si": 0.62, "share_of_its_oxygens_on_Hf": 0.23}}, "Si_O_Si_bridges": 40, "oxygens_on_one_Si": 16, "O_O_bonds": 0}, "structure_from_the_learned_potentials": {"cell_angstrom": [10.5, 10.5, 29.0], "elements": "O Si Si O O O Si O O O O Si O Si Si O Si Si O O O Si Si O O O O O O O O O Si O O O Si Si O O O Si O O O O Si O Si O Si O O O O Si O O Si Si O O Si Si O O Si O Si O O O Hf O O Hf O O Hf O O O Hf Hf Hf O O Hf O O Hf O O Hf O O O Hf O O O O O O Hf Hf O O O O O O O O O O O Hf Hf O O O O O O Hf Hf O O Hf O O Hf Hf Hf O O O O Hf O Hf Hf Hf O Ca O O O O O Po Po Po Ca O Ca Po O O O Ca O O", "tags": "11011110011110101111101110110111100101000000001100000110011111001001000012212211222112212211122211111112211121121222122111212212221122222111122111111111111111111111", "positions_angstrom": [[1.524, 2.652, 9.732], [1.71, 8.115, 9.394], [0.545, 3.571, 8.818], [3.597, 9.145, 19.237], [10.487, 4.703, 9.805], [8.62, 1.774, 10.071], [5.103, 3.137, 12.193], [4.433, 6.752, 5.231], [5.133, 9.379, 5.726], [9.219, 9.789, 10.836], [4.86, 5.476, 9.471], [10.112, 6.142, 10.424], [10.059, 4.587, 14.178], [8.955, 9.348, 6.867], [5.166, 2.063, 15.176], [5.259, 4.156, 5.286], [8.466, 9.389, 12.288], [5.017, 7.508, 14.996], [6.812, 9.567, 12.187], [4.412, 0.55, 10.156], [6.217, 2.27, 11.401], [8.358, 6.497, 8.121], [3.244, 10.366, 11.047], [5.652, 4.649, 12.569], [3.699, 3.294, 11.361], [4.256, 7.725, 7.668], [8.7, 6.526, 9.715], [10.199, 5.788, 11.999], [6.817, 6.023, 8.044], [2.393, 8.311, 17.214], [2.272, 9.374, 10.221], [5.082, 3.447, 16.111], [5.551, 10.164, 9.379], [9.848, 2.943, 7.843], [9.446, 10.3, 8.081], [6.616, 1.438, 15.249], [4.066, 5.213, 5.665], [2.192, 2.677, 11.235], [5.896, 3.523, 7.697], [5.955, 1.586, 5.771], [10.474, 4.151, 5.554], [6.244, 3.152, 6.151], [1.408, 8.662, 7.904], [2.59, 8.597, 5.663], [10.284, 9.016, 5.942], [8.441, 7.936, 7.441], [7.637, 2.86, 10.813], [0.448, 7.488, 10.156], [6.064, 0.06, 6.385], [7.864, 3.404, 5.964], [1.165, 8.214, 6.371], [2.559, 4.74, 5.217], [1.379, 4.453, 7.72], [7.133, 10.318, 9.527], [4.691, 2.547, 13.654], [1.242, 4.994, 6.168], [0.971, 6.608, 6.2], [2.648, 6.777, 9.381], [0.67, 4.895, 12.976], [8.684, 0.179, 9.572], [5.218, 8.647, 9.88], [7.163, 4.075, 9.829], [9.262, 3.897, 6.629], [3.867, 6.323, 8.458], [4.638, 9.012, 15.433], [5.434, 0.229, 7.885], [4.122, 8.143, 6.07], [1.21, 3.484, 12.265], [6.134, 4.733, 8.758], [9.126, 5.378, 7.271], [7.634, 10.082, 6.228], [3.843, 5.244, 7.264], [5.355, 4.732, 19.793], [5.569, 7.675, 21.966], [5.568, 10.398, 21.773], [6.869, 4.385, 16.939], [9.069, 7.674, 21.965], [7.321, 5.188, 23.728], [3.876, 7.094, 18.14], [10.052, 1.548, 15.376], [9.071, 10.398, 21.773], [0.318, 2.748, 23.778], [9.069, 3.896, 23.355], [8.781, 2.602, 19.122], [8.301, 0.924, 16.192], [3.818, 5.189, 23.728], [9.067, 2.424, 21.965], [0.657, 7.501, 18.311], [3.818, 7.997, 23.78], [7.318, 2.747, 23.783], [9.171, 9.985, 19.647], [0.219, 1.11, 20.151], [7.354, 4.216, 14.909], [9.07, 9.145, 23.356], [0.319, 7.997, 23.779], [0.32, 10.439, 23.73], [7.29, 9.164, 19.736], [1.703, 4.757, 19.72], [3.926, 9.51, 12.255], [3.91, 1.185, 15.693], [7.026, 6.306, 20.113], [5.437, 5.604, 17.998], [0.535, 6.441, 20.047], [0.318, 5.189, 23.728], [2.07, 3.895, 23.354], [3.856, 10.066, 16.966], [5.536, 8.306, 18.031], [4.138, 6.537, 16.005], [7.319, 10.438, 23.73], [3.86, 0.997, 20.217], [9.058, 0.799, 18.131], [9.071, 5.148, 21.77], [0.669, 9.168, 19.454], [2.07, 10.398, 21.773], [5.57, 5.149, 21.772], [5.57, 2.424, 21.967], [7.628, 1.26, 20.161], [5.57, 3.895, 23.355], [7.318, 6.56, 22.254], [0.134, 3.706, 19.006], [0.717, 9.343, 14.628], [2.331, 0.702, 17.77], [2.07, 2.423, 21.965], [7.91, 6.065, 17.054], [3.819, 2.748, 23.781], [3.819, 1.308, 22.256], [7.295, 7.391, 18.528], [7.32, 7.997, 23.782], [2.068, 5.149, 21.772], [2.069, 9.145, 23.355], [6.948, 3.704, 19.014], [9.209, 8.124, 18.412], [0.318, 6.559, 22.254], [5.57, 9.145, 23.356], [0.318, 1.309, 22.255], [2.068, 7.675, 21.963], [3.819, 10.439, 23.731], [0.229, 6.612, 16.292], [8.367, 2.991, 17.14], [2.059, 0.14, 19.644], [8.913, 0.149, 13.281], [7.318, 1.309, 22.256], [3.818, 6.56, 22.254], [5.406, 10.058, 19.626], [8.15, 9.562, 16.162], [8.743, 7.772, 15.236], [6.533, 7.079, 14.625], [2.324, 1.088, 11.65], [1.879, 5.707, 13.584], [3.944, 6.371, 20.079], [2.091, 5.887, 18.13], [7.635, 5.162, 13.228], [0.099, 4.522, 16.248], [5.392, 8.094, 11.924], [3.732, 4.816, 14.511], [4.165, 7.232, 13.603], [2.062, 7.617, 14.924], [0.344, 0.587, 13.816], [3.548, 3.811, 19.432], [5.296, 0.531, 17.94], [8.38, 3.532, 12.093], [3.28, 2.702, 17.432], [1.987, 3.968, 15.94], [8.826, 7.99, 12.92]]}, "structure_after_r2SCAN": {"cell_angstrom": [10.5, 10.5, 29.0], "elements": "O Si Si O O O Si O O O O Si O Si Si O Si Si O O O Si Si O O O O O O O O O Si O O O Si Si O O O Si O O O O Si O Si O Si O O O O Si O O Si Si O O Si Si O O Si O Si O O O Hf O O Hf O O Hf O O O Hf Hf Hf O O Hf O O Hf O O Hf O O O Hf O O O O O O Hf Hf O O O O O O O O O O O Hf Hf O O O O O O Hf Hf O O Hf O O Hf Hf Hf O O O O Hf O Hf Hf Hf O Ca O O O O O Po Po Po Ca O Ca Po O O O Ca O O", "tags": "11011110011110101111101110110111100101000000001100000110011111001001000012212211222112212211122211111112211121121222122111212212221122222111122111111111111111111111", "positions_angstrom": [[1.511, 2.605, 9.69], [1.691, 8.082, 9.392], [0.545, 3.571, 8.818], [3.737, 8.931, 19.103], [10.499, 4.695, 9.808], [8.575, 1.738, 9.962], [5.092, 3.031, 12.091], [4.433, 6.752, 5.231], [5.133, 9.379, 5.726], [9.23, 9.798, 10.813], [4.862, 5.479, 9.469], [10.101, 6.117, 10.456], [10.068, 4.391, 14.163], [8.955, 9.348, 6.867], [5.231, 1.814, 15.028], [5.259, 4.156, 5.286], [8.446, 9.351, 12.232], [5.054, 7.256, 14.802], [6.81, 9.634, 12.178], [4.414, 0.485, 10.135], [6.188, 2.199, 11.243], [8.358, 6.497, 8.121], [3.262, 10.3, 11.04], [5.652, 4.53, 12.474], [3.665, 3.22, 11.308], [4.256, 7.725, 7.668], [8.703, 6.508, 9.716], [10.211, 5.703, 12.016], [6.817, 6.023, 8.044], [2.516, 8.068, 17.08], [2.279, 9.312, 10.231], [5.147, 3.166, 16.0], [5.549, 10.098, 9.357], [9.848, 2.943, 7.843], [9.446, 10.3, 8.081], [6.691, 1.204, 15.046], [4.066, 5.213, 5.665], [2.166, 2.589, 11.195], [5.896, 3.523, 7.697], [5.955, 1.586, 5.771], [10.474, 4.151, 5.554], [6.244, 3.152, 6.151], [1.408, 8.662, 7.904], [2.59, 8.597, 5.663], [10.284, 9.016, 5.942], [8.441, 7.936, 7.441], [7.624, 2.812, 10.74], [0.442, 7.462, 10.18], [6.064, 0.06, 6.385], [7.864, 3.404, 5.964], [1.165, 8.214, 6.371], [2.559, 4.74, 5.217], [1.379, 4.453, 7.72], [7.142, 10.189, 9.484], [4.724, 2.366, 13.528], [1.242, 4.994, 6.168], [0.971, 6.608, 6.2], [2.621, 6.742, 9.352], [0.645, 4.735, 12.97], [8.669, 0.144, 9.542], [5.208, 8.586, 9.864], [7.181, 4.084, 9.81], [9.262, 3.897, 6.629], [3.867, 6.323, 8.458], [4.68, 8.766, 15.217], [5.434, 0.229, 7.885], [4.122, 8.143, 6.07], [1.159, 3.338, 12.224], [6.134, 4.733, 8.758], [9.126, 5.378, 7.271], [7.634, 10.082, 6.228], [3.843, 5.244, 7.264], [5.48, 4.501, 19.638], [5.666, 7.448, 21.797], [5.664, 10.171, 21.603], [6.956, 4.145, 16.8], [9.165, 7.447, 21.795], [7.417, 4.961, 23.558], [3.974, 6.836, 17.997], [10.186, 1.216, 15.364], [9.168, 10.17, 21.604], [0.415, 2.52, 23.608], [9.165, 3.668, 23.185], [8.894, 2.333, 18.97], [8.336, 0.651, 16.057], [3.914, 4.962, 23.558], [9.163, 2.196, 21.795], [0.74, 7.261, 18.175], [3.914, 7.77, 23.61], [7.415, 2.52, 23.614], [9.26, 9.73, 19.5], [0.294, 0.893, 19.957], [7.317, 4.007, 14.767], [9.167, 8.917, 23.187], [0.416, 7.769, 23.61], [0.416, 10.212, 23.561], [7.362, 8.936, 19.535], [1.833, 4.522, 19.563], [3.958, 9.468, 12.25], [3.998, 0.896, 15.521], [7.092, 6.107, 19.904], [5.52, 5.356, 17.822], [0.634, 6.192, 19.881], [0.414, 4.962, 23.558], [2.166, 3.667, 23.185], [4.011, 9.78, 16.828], [5.592, 8.09, 17.763], [4.203, 6.276, 15.809], [7.415, 10.21, 23.561], [3.951, 0.799, 20.029], [9.106, 0.533, 17.974], [9.167, 4.921, 21.601], [0.758, 8.934, 19.301], [2.166, 10.17, 21.604], [5.666, 4.922, 21.602], [5.666, 2.196, 21.798], [7.704, 1.018, 19.993], [5.666, 3.668, 23.185], [7.415, 6.332, 22.085], [0.26, 3.488, 18.783], [0.561, 8.943, 14.596], [2.445, 0.398, 17.598], [2.166, 2.196, 21.796], [7.992, 5.825, 16.87], [3.916, 2.52, 23.611], [3.915, 1.081, 22.086], [7.364, 7.194, 18.319], [7.416, 7.769, 23.612], [2.164, 4.921, 21.602], [2.166, 8.917, 23.186], [7.066, 3.47, 18.876], [9.296, 7.879, 18.266], [0.414, 6.332, 22.084], [5.666, 8.918, 23.187], [0.414, 1.081, 22.085], [2.165, 7.448, 21.794], [3.915, 10.211, 23.562], [0.316, 6.355, 16.209], [8.475, 2.756, 16.979], [2.16, -0.112, 19.483], [9.008, 0.012, 13.284], [7.414, 1.082, 22.087], [3.915, 6.332, 22.084], [5.517, 9.891, 19.482], [8.141, 9.295, 16.047], [8.897, 7.582, 15.078], [6.581, 6.866, 14.411], [2.314, 1.01, 11.613], [1.898, 5.5, 13.557], [4.035, 6.134, 19.915], [2.198, 5.641, 17.966], [7.595, 5.016, 13.154], [0.177, 4.268, 16.217], [5.461, 8.107, 11.909], [3.7, 4.501, 14.477], [4.21, 7.05, 13.392], [2.138, 7.372, 14.861], [0.442, 0.238, 13.842], [3.66, 3.59, 19.274], [5.429, 0.331, 17.765], [8.372, 3.409, 12.036], [3.396, 2.393, 17.336], [2.024, 3.647, 15.854], [8.714, 7.874, 12.722]]}, "run_times": ["melt and quench of 2 cells with the learned potential PET-MAD, 64 runs (164 atoms): 1,978 to 8,835 s each on 4 vCPUs (AMD EPYC, Intel Xeon).", "r²SCAN relaxation, 127 runs (164 atoms): 495 to 2,556 s each on 16 vCPUs (AMD EPYC, Intel Xeon).", "HSE06 single point, 4 runs (164 atoms): 1,406 to 2,789 s each on 16 vCPUs (Intel Xeon)."]}